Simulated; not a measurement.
{"formula": "Y4AsS3", "space_group": "Pm-3m", "property": "Bader charges", "method": {"name": "r²SCAN, with Bader's analysis of the density", "program": "our DFT code", "known_error": "In our tests on over 100 crystals, our DFT code's and VASP's mean charges of an element differed by 0.01 e in the median, and by about 0.3 e at most, in perchlorates, where our DFT code's match a calculation with all the electrons."}, "notes": ["A Bader charge is not an oxidation state: in a salt it's usually smaller, and in an alloy it also counts how the atoms share the space.", "Our own script averages the atoms' charges, and gives any maximum of the density on a bond between two like atoms of a non-metal or metalloid to those atoms.", "Electrons between the atoms, as in an electride, count as an atom's unless the density has a maximum there."], "values": {"mean_charges_e": {"Y": 1.76, "As": -2.0, "S": -1.68}, "mean_basin_volumes_Å3": {"Y": 15.4, "As": 31.7, "S": 27.7}}, "structure": {"cell": {"a": 5.607}, "sites": [["Y", "1a", 0, 0, 0], ["Y", "3c", 0, 0.5, 0.5], ["As", "1b", 0.5, 0.5, 0.5], ["S", "3d", 0.5, 0, 0]], "relaxed_in": "r²SCAN", "starting_structure": "a calculated one from the Alexandria database"}, "ground_state": {"method": "r²SCAN", "program": "our DFT code", "energy_above_hull_meV_per_atom": 0, "magnetic_order": "none"}, "run_times": {"this_property": ["Our DFT code, r²SCAN single point with Bader charges (8 atoms, 500 k-points): 14 s on 4 vCPUs (Intel Xeon)."]}}